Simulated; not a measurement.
{"what": "the N 1s, O 1s and Ti 2p XPS lines at a defect", "defect": "a vacancy of Ti", "place": "in the electrode's outer plane at interface 1", "stack": "amorphous HfO₂ between TiN(001) electrodes with 5.2 more O per nm²", "series": ["XPS lines: The electrode's outermost Ti site at interface 1, in a stack of amorphous HfO₂ between TiN(001) electrodes with 5.2 more O per nm², by what takes it"], "model": "The clean cell has 301 atoms and an area of 116 Å², with sides of 10.8 and 10.8 Å. It repeats the electrode and the oxide with no vacuum, so it's a shorted capacitor with two interfaces, whose outer planes of metal are 20.0 Å apart. The electrode is 5 atomic planes of rock-salt TiN(001). It has r²SCAN's lattice. The oxide has 6 O atoms beyond its formula for each interface. So thin a glass lies partly in layers along the electrodes. In r²SCAN this glass's bands lie about 0.3 eV higher in its middle than near its faces, which a charged defect feels. The learned potential PET-MAD melted the oxide and cooled it over 19 ps to its bulk's density, with springs that kept the electrode whole and the layers from mixing. r²SCAN took the lowest of 3 such stacks, tried 14 local disturbances on it (none of the last round lowered it by over 0.06 eV), and relaxed its atoms and period. It is one model, and a real interface has many structures. A barrier comes from a straight line through the oxide's inner potentials, extended towards the metal, though in a glass they can bend. ", "method": "XPS binding energies by ΔSCF in VASP 6.6.1, with plane waves to 420 eV and PAW potentials, in the meta-GGA r²SCAN, the meta-GGA LAK and the GGA PBEsol, each self-consistent. A binding energy is the total energy with one core electron taken from one atom, less the ground state's, with the atoms held. The valence electrons relax about the hole. The hole is spherical and has no spin, and the other core electrons are frozen, so there are no multiplets, spin–orbit splittings, satellites or widths. The structures were relaxed beforehand in our DFT code's r²SCAN. The runs have the one k-point (¼, ¼, 0), 0.2 eV of Gaussian smearing and no spin. The electron goes to the Fermi level, so the cell stays neutral. The hole's periodic images are removed by this study's own model of a Gaussian charge between grounded plates, with the oxide's calculated optical permittivity. The metal's electrons screen the hole, partly on its own atom, whose gain is counted in the bands within about 1 eV of the Fermi level. Holes are made only in the metal and within about 5.5 Å of it, since in so small a cell a further one and its images can pull the oxide's conduction band down to the Fermi level. The defect has the lowest form that a search found near its site, from starts that were built by rule or proposed by learned potentials. It's named as it was built, and its bonds show what it became. Only a few of the added and near atoms have a hole. Most near ones were picked for a bond to an added atom or for the largest change of their potential in our DFT code, so they aren't typical. The Fermi level sets its charge. Its own images are removed by that model too, with the static permittivity and a charge that is fitted to the far atoms' levels. The PAW files are Hf_sv_GW, N, O and Ti_sv. Where mixing didn't settle, a run went on by direct minimisation, and any error from FEXCP is that first try's.", "known_errors": "Against measurements, this study's HSE06 values (r²SCAN's at metals) were off on average by 0.32 eV (28.4%) in 55 shifts of atoms at interfaces or defects (with the right sign in 50 of the 51 of 0.3 eV or more), 0.33 eV (12.1%) in 16 shifts between layers (with the right sign in 16 of the 16 of 0.3 eV or more) and 0.42 eV (42% of a typical shift of 1 eV) in 38 lines counted from another element's or from a metal's Fermi level. Our marks are 25% with nine right signs in ten for each of the first two groups, and 0.5 eV for the third. By those, the first misses. Without GeO₂'s values, whose miss led us to change Ge's PAW file, the first group was 0.29 eV (26.6%) off, and the first misses. 49 more measured values have no calculated one. A measured peak's assignment to a bonding is itself often inferred, and some were measured on another shell, as Ga's and Ge's 3d. Of the shifts in the first two groups, O's 12 were 0.50 eV (32.1%) off. As a test of the frozen core, HSE06's shifts between gas molecules were set against all-electron ΔSCF in PySCF: N 1s was, on average over 5 shifts, 0.07 eV (2%) off; O 1s was, on average over 15 shifts, 0.02 eV (1%) off; Ti 2p was, in one shift, 0.29 eV (7%) too large. The oxide's binding energies include this model's interface dipole, and are probably too high: against 18 measurements, such stacks' barriers for electrons in our DFT code's HSE06 were 0.8 eV off on average (25%) with oxidised interfaces and 1.3 eV (42%) with stoichiometric ones, mostly too low. In r²SCAN, in two stacks on Ru, a 4 × 4 mesh of k-points lowered the metal's line by 0.12 to 0.13 eV, which can be most of a metal atom's shift, and six of the oxide's by up to 0.06 eV (6% of a shift of 1 eV). In four stacks, twice the area moved eight of the oxide's lines by −0.07 to +0.12 eV. It raised most those whose hole draws part of an electron into the oxide, as happens where the barrier is low. ", "notes": ["With the defect, Ti116 lies 1.8 Å from its own site in the clean stack.", "In r²SCAN this glass's bands lie about 0.3 eV higher in its middle than near its faces, which a charged defect feels. "], "conventions": "A shift is positive where the binding energy is higher, and counts from a layer's mean line in the clean stack: N 1s and Ti 2p from that of the electrode and O 1s from that of the amorphous HfO₂. A mean line is that of the layer's regular inner atoms, with their mean initial state and the mean screening of up to three of them. In the oxide they are those 3 to 5.5 Å from the metal, which screens them more than it would a thick film, and so unevenly that this zero is uncertain by a few tenths of an eV. A shift's initial-state part is that of the core's Kohn–Sham level in the ground state, and its final-state part is the rest, which comes from how the hole is screened. Each binding energy is calculated as a difference from the same line in a gas, and put on an absolute scale by the measured N 1s at 405.56 eV in NH₃ (as given in Huang, J. Chem. Theory Comput., 20, 7990, 2024), O 1s at 539.9 eV in H₂O (as given in Huang, J. Chem. Theory Comput., 20, 7990, 2024) and Ti 2p₃/₂ at 465.4 eV in TiCl₄ (as given in Kahk, Faraday Discuss., 236, 364, 2022). A shift uses no measured value. Bader charges are our DFT code's, in r²SCAN, without the hole. Atoms keep their numbers in the clean stack. A depth counts from the plane that divides two layers, which an interface's own atoms can lie on either side of. Added atoms follow the last. A change is an atom's binding energy with the defect, less its own in the clean stack. Places in Å count from the defect's centre, with z across the layers.", "mean_lines_of_the_clean_stack": [{"line": "Ti 2p", "layer": "electrode", "inner_atoms": 13, "of_which_a_hole_counts_in_the_mean": 1, "shift_eV": "the zero", "Ti 2p₃/₂ binding energy from the Fermi level, eV": {"r²SCAN": 455.06, "LAK": 454.93, "PBEsol": 455.51}, "standard_deviation_of_their_initial_state_shifts_in_PBEsol_eV": 0.03}, {"line": "N 1s", "layer": "electrode", "inner_atoms": 13, "of_which_a_hole_counts_in_the_mean": 1, "shift_eV": "the zero", "N 1s binding energy from the Fermi level, eV": {"r²SCAN": 397.29, "LAK": 397.24, "PBEsol": 397.5}, "standard_deviation_of_their_initial_state_shifts_in_PBEsol_eV": 0.02}, {"line": "O 1s", "layer": "amorphous HfO₂", "inner_atoms": 31, "of_which_a_hole_counts_in_the_mean": 3, "shift_eV": "the zero", "O 1s binding energy from the Fermi level, eV": {"r²SCAN": 530.04, "LAK": 530.01, "PBEsol": 530.18}, "standard_deviation_of_their_initial_state_shifts_in_PBEsol_eV": 0.27, "part of the line that is screening by the other layers, in the continuum model, eV": -0.31}], "the_same_atoms_in_the_clean_stack": [{"atom": "N112", "place": "in the electrode's outer plane at interface 1", "bonds_angstrom": {"Ti94": 2.068, "Ti123": 2.094, "Ti116": 2.1, "Ti117": 2.135, "Ti124": 2.173}, "bader_charge": -1.67, "N 1s shift, eV": {"r²SCAN": -0.91, "LAK": -0.95, "PBEsol": -0.87}, "parts_of_PBEsol's_shift_eV": {"initial_state": -0.79, "final_state": -0.08}, "N 1s binding energy from the Fermi level, eV": {"r²SCAN": 396.37, "LAK": 396.29, "PBEsol": 396.63}}, {"atom": "O223", "place": "2.0 Å into the amorphous HfO₂ from the electrode's outer plane at interface 1", "bonds_angstrom": {"Ti117": 1.729, "Hf160": 2.11}, "bond_angles_degrees": [128], "bader_charge": -1.12, "O 1s shift, eV": {"r²SCAN": -0.62, "LAK": -0.59, "PBEsol": -0.62}, "parts_of_PBEsol's_shift_eV": {"initial_state": 0.11, "final_state": -0.73}, "O 1s binding energy from the Fermi level, eV": {"r²SCAN": 529.41, "LAK": 529.42, "PBEsol": 529.56}, "its_gain_of_electrons_with_the_hole_in_r²SCAN": 0.0}, {"atom": "Ti116", "place": "in the electrode's outer plane at interface 1", "bonds_angstrom": {"O294": 1.875, "N112": 2.1, "N106": 2.103, "N122": 2.125, "N111": 2.156, "N82": 2.359}, "bader_charge": 2.06, "Ti 2p shift, eV": {"r²SCAN": 1.03, "LAK": 1.08, "PBEsol": 0.87}, "parts_of_PBEsol's_shift_eV": {"initial_state": 0.7, "final_state": 0.17}, "Ti 2p₃/₂ binding energy from the Fermi level, eV": {"r²SCAN": 456.09, "LAK": 456.01, "PBEsol": 456.38}}], "with_the_defect": [{"place": "in the electrode's outer plane at interface 1", "new_bonds_angstrom": {"Ti116–O223": 1.74}, "broken_bonds_angstrom": {"N82–Ti116": 3.67, "N111–Ti116": 3.81, "Ti116–N122": 3.72}, "atoms_with_a_hole": [{"atom": "N112", "which": "2.2 Å from the defect's centre", "place": "in the electrode's outer plane at interface 1", "bonds_angstrom": {"Ti94": 1.982, "Ti116": 2.004, "Ti123": 2.036, "Ti124": 2.068}, "bader_charge": -1.59, "N 1s shift, eV": {"r²SCAN": -1.41, "LAK": -1.44, "PBEsol": -1.39}, "parts_of_PBEsol's_shift_eV": {"initial_state": -1.4, "final_state": 0.01}, "N 1s binding energy from the Fermi level, eV": {"r²SCAN": 395.88, "LAK": 395.8, "PBEsol": 396.1}, "change_eV": {"r²SCAN": -0.49, "LAK": -0.49, "PBEsol": -0.52}, "parts_of_PBEsol's_change_eV": {"initial_state": -0.62, "final_state": 0.1}}, {"atom": "O223", "which": "1.7 Å from the defect's centre", "place": "1.9 Å into the amorphous HfO₂ from the electrode's outer plane at interface 1", "bonds_angstrom": {"Ti116": 1.742, "Hf160": 2.121}, "bond_angles_degrees": [151], "bader_charge": -1.16, "O 1s shift, eV": {"r²SCAN": -0.69, "LAK": -0.64, "PBEsol": -0.72}, "parts_of_PBEsol's_shift_eV": {"initial_state": -0.11, "final_state": -0.61}, "O 1s binding energy from the Fermi level, eV": {"r²SCAN": 529.34, "LAK": 529.37, "PBEsol": 529.46}, "its_gain_of_electrons_with_the_hole_in_r²SCAN": 0.0, "change_eV": {"r²SCAN": -0.07, "LAK": -0.05, "PBEsol": -0.09}, "parts_of_PBEsol's_change_eV": {"initial_state": -0.21, "final_state": 0.12}}, {"atom": "Ti116", "which": "1.6 Å from the defect's centre", "place": "1.0 Å outside the electrode's outer plane at interface 1", "bonds_angstrom": {"O223": 1.742, "O294": 1.863, "N106": 1.957, "N112": 2.004}, "bader_charge": 2.19, "Ti 2p shift, eV": {"r²SCAN": 1.24, "LAK": 1.3, "PBEsol": 0.99}, "parts_of_PBEsol's_shift_eV": {"initial_state": 0.15, "final_state": 0.84}, "Ti 2p₃/₂ binding energy from the Fermi level, eV": {"r²SCAN": 456.3, "LAK": 456.23, "PBEsol": 456.49}, "change_eV": {"r²SCAN": 0.21, "LAK": 0.22, "PBEsol": 0.11}, "parts_of_PBEsol's_change_eV": {"initial_state": -0.55, "final_state": 0.66}}], "near_atoms_angstrom": {"Ti116": [1.2, -0.72, 0.78], "O223": [0.08, 0.28, 1.67], "N112": [0.4, -2.15, -0.37], "N113": [-2.19, -0.43, -0.42], "N106": [2.19, 0.53, -0.35], "N107": [-0.44, 2.25, -0.44], "N83": [0.03, 0.0, -2.49], "Ti118": [-2.33, 1.6, -0.19], "Ti124": [-1.62, -2.45, -0.03], "Ti109": [1.61, 2.49, -0.18], "Ti95": [-2.0, -0.44, -2.35], "Ti94": [0.48, -2.01, -2.35], "O132": [-1.38, -2.25, 1.7], "Ti87": [-0.37, 2.03, -2.41], "Ti86": [2.08, 0.37, -2.39], "O282": [-2.37, 1.71, 1.7], "Hf160": [-0.4, 2.09, 2.67]}, "PBEsol's initial-state changes of the near atoms' lines, with no hole, eV": {"Ti116 2p": -0.55, "O223 1s": -0.21, "N112 1s": -0.62, "N113 1s": -0.44, "N106 1s": -0.59, "N107 1s": -0.38, "N83 1s": -0.27, "Ti118 2p": 0.1, "Ti124 2p": 0.11, "Ti109 2p": 0.12, "Ti95 2p": -0.04, "Ti94 2p": 0.07, "O132 1s": 0.0, "Ti87 2p": 0.01, "Ti86 2p": 0.1, "O282 1s": 0.01, "Hf160 4f": 0.01}}], "agreement_of_the_functionals_on_the_changes": {"margin": 0.1, "all methods": {"on_each_atom's_sign": {"agree": 2, "disagree": 0, "too_close_to_tell": 1}, "on_each_pair's_order": {"agree": 3, "disagree": 0}}, "LAK against r²SCAN": {"on_each_atom's_sign": {"agree": 2, "disagree": 0, "too_close_to_tell": 1}, "on_each_pair's_order": {"agree": 3, "disagree": 0}, "mean_difference": 0.01, "mean_absolute_difference_as_percent_of_the_mean_size": 3.9, "mean_absolute_difference_in_changes_between_atoms_as_percent_of_their_mean_size": 2.9}, "PBEsol against r²SCAN": {"on_each_atom's_sign": {"agree": 2, "disagree": 0, "too_close_to_tell": 1}, "on_each_pair's_order": {"agree": 3, "disagree": 0}, "mean_difference": -0.05, "mean_absolute_difference_as_percent_of_the_mean_size": 19.5, "mean_absolute_difference_in_changes_between_atoms_as_percent_of_their_mean_size": 11.4}}, "median minutes for one hole on 32 CPUs, with each functional starting from the last one's orbitals": {"PBEsol": 14.8, "r²SCAN": 9.8, "LAK": 9.4}, "run_times": ["single points of the ground state in VASP, in PBEsol, then r²SCAN, then LAK, 2 runs (300 to 301 atoms): 2,178 to 3,814 s each on 32 vCPUs (AMD EPYC).", "single points with a core hole in VASP, in PBEsol, then r²SCAN, then LAK, 11 runs (300 to 301 atoms): 1,245 to 4,477 s each on 32 vCPUs (AMD EPYC, Intel Xeon)."]}